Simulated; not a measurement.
{"property": "how strain changes a hop's barrier", "host": "fluorite-type CoSi2", "formula": "CoSi2", "defect": "Au on a site of Co paired with a vacancy of Co", "symbol": "Au_Co–v_Co", "method": "Plane-wave PAW DFT, in a supercell of 96 sites with 5×5×5 k-points, Methfessel–Paxton smearing of 0.2 eV and the defect's own symmetry, at 0 K and without vibrations, dispersion or spin–orbit coupling. The starts are the lowest form and the highest saddle of the lowest path for long-range travel that a search with elastic bands had found in r²SCAN, without strain and with an older build. That path keeps the vacancy within 5.2 Å of the guest. PBEsol relaxed the atoms to 0.005 eV/Å without strain, and to 0.01 at each strain of the series. The saddle, to twice those forces, came from a minimum-mode search on 2×2×2 k-points that tested its curvature and order once but not its ends, and was mostly followed by relaxations across that mode and our own Newton steps along it. r²SCAN and RPBE each moved the atoms again, without strain. Each method has its own lattice and elastic constants, and its cutoff's middle is 390 eV in PBEsol, 570 eV in r²SCAN and 390 eV in RPBE. Each relaxed cell was searched for lower electronic states of that symmetry. A strained one starts from the unstrained structure and magnetic order, so another form may come lower under strain. Dipoles come from the stress less the perfect supercell's, averaged over the defect's own symmetry.", "known_error": "This kind missed its check against measurements. The main methods missed five measured migration volumes, all small and four of them in metals, by 93% of their mean size on average, and one in its sign. PBEsol came within 15% on average of ten activation volumes of diffusion in Cu, Ag, Au and Al, but those are mostly the vacancy's formation. Five interstitials' anisotropies at rest in bcc metals came within 4% on average, though four were measured only as one range. No compound or saddle's anisotropy was checked. The k-mesh suits the barrier and the migration volume, in which its error mostly cancels, but is coarse for each state's own relaxation volume and dipole. ", "definitions": "Strain and stress are positive in tension. The conventional cell's a lies along x and its b in the plane of x and y, and tensors are listed as xx, yy, zz, yz, xz and xy. The elastic dipole is minus the formation energy's slope in the strain, with the atoms' chemical potentials fixed. The relaxation volume is that energy's slope in the pressure, where 1 Å³ is 6.24 meV/GPa. It's the crystal's change of volume at a fixed number of sites. An atom's listed neighbours are only its nearest, and may leave out bonds that are over about a tenth longer. So these volumes and the series leave out the new site that a vacancy's atom may take elsewhere, which its formation volume and enthalpy would include. The barrier is the saddle's energy over the lowest form's, which needn't lie beside it, and leaves out the defect's formation. The migration dipole is the saddle's less the mean over the lowest form's orientations, and a positive migration volume means that pressure raises the barrier. Under biaxial strain the crystal is a film on the named plane with a free face, and under uniaxial stress a bar along the named direction with free sides, both by linear elasticity. Slopes are for the printed orientation under each equivalent plane or direction. The series takes at each sign the one that lowers the energy most, as if the defect could turn, and does so for the form and the saddle separately, so it gives the easiest copy of this hop, which needn't be enough for long-range travel. The barrier's slopes hold only while a strain splits the lowest form's orientations by less than kT.", "notes": [], "host_crystal": {"space_group": "Fm-3m", "a_b_c_Å": {"PBEsol": [5.312, 5.312, 5.312], "r²SCAN": [5.315, 5.315, 5.315], "RPBE": [5.391, 5.391, 5.391]}, "volume_per_atom_Å3": {"PBEsol": 12.49, "r²SCAN": 12.51, "RPBE": 13.05}, "bulk_modulus_GPa": {"PBEsol": 194, "r²SCAN": 197, "RPBE": 171}, "elastic_constants_in_PBEsol_GPa": {"C11": 263, "C12": 160, "C44": 96}}, "lowest_form": {"structure_in_PBEsol": {"point_group_within_0.04_Å": "mm2", "in_words": "One Au has 8 Si at 2.50 to 2.52 Å, and lies on a site of Co, which in the perfect crystal has 8 neighbours at a mean 2.30 Å. A site of Co, which in the perfect crystal has 8 neighbours at a mean 2.30 Å, is empty, with 2 Si at 2.08 Å and 6 Si at 2.25 to 2.30 Å from its middle.", "nearest_atoms_Å": ["Au 1.31 -1.31 0.00", "Si -0.18 0.18 -1.33", "Si -0.18 0.18 1.33", "Si -2.61 2.61 1.31", "Si -2.61 2.61 -1.31", "Si -2.66 0.00 1.32", "Si 0.00 2.66 1.32", "Si 0.00 2.66 -1.32", "Si -2.66 0.00 -1.32", "Si 2.79 0.09 1.44", "Si -0.09 -2.79 -1.44", "Si 2.79 0.09 -1.44", "Si -0.09 -2.79 1.44", "Si 2.77 -2.77 1.43", "Si 2.77 -2.77 -1.43"]}, "Bader_charges_and_volumes_in_PBEsol": "Au -1.68 e and 22.0 Å³; the perfect host's Co -1.17 e and 13.5 Å³; the perfect host's Si +0.58 e and 12.0 Å³", "elastic_dipole_eV": {"PBEsol": [8.9, 8.9, 6.5, 0.0, 0.0, -0.1], "r²SCAN": [9.7, 9.7, 7.6, 0.0, 0.0, -0.1], "RPBE": [8.4, 8.4, 5.6, 0.0, 0.0, -0.4]}, "relaxation_volume_Å3": {"PBEsol": 6.7, "r²SCAN": 7.3, "RPBE": 7.0}}, "saddle": {"structure_in_PBEsol": {"point_group_within_0.04_Å": "1", "in_words": "One Au has 8 Si at 2.45 to 2.57 Å, and lies 0.16 Å from a site of Co, which in the perfect crystal has 8 neighbours at a mean 2.30 Å. One Co lies between the sites, with 4 Si at 2.15 to 2.29 Å. A site of Co, which in the perfect crystal has 8 neighbours at a mean 2.30 Å, is empty, with 1 Si at 1.69 Å and 7 Si at 2.14 to 2.37 Å from its middle. A site of Co, which in the perfect crystal has 8 neighbours at a mean 2.30 Å, is empty, with 8 Si at 2.24 to 2.57 Å from its middle. The host's other largest moves are Si by 0.62 Å, Si by 0.32 Å and Si by 0.30 Å.", "nearest_atoms_Å": ["Au 0.66 -1.62 -1.20", "Co 0.59 -0.36 1.24", "Si -1.06 0.02 -0.30", "Si -0.81 -0.19 -2.71", "Si 2.30 -0.18 -0.07", "Si -0.84 -0.34 2.85", "Si 2.17 -0.32 2.78", "Si -3.22 2.28 -2.62", "Si -0.61 2.28 0.01", "Si -3.29 2.29 -0.04", "Si -0.64 2.27 2.68", "Si -0.66 2.34 -2.70", "Si 2.05 2.30 2.66", "Si -3.31 -0.35 -2.67", "Si 2.09 2.33 -0.04", "Si -3.36 -0.36 -0.01", "Si -0.73 -3.18 0.08", "Si 2.12 -3.18 0.08", "Si -0.71 -3.09 -2.75", "Si 2.14 -0.24 -2.75"]}, "Bader_charges_and_volumes_in_PBEsol": "Au -1.53 e and 21.1 Å³; Co -0.59 e and 13.6 Å³", "elastic_dipole_eV": {"PBEsol": [16.7, 11.4, 11.9, 1.1, -1.3, 1.1], "r²SCAN": [17.9, 13.2, 13.2, 1.0, -1.2, 1.0], "RPBE": [15.8, 11.6, 11.5, 0.9, -1.1, 0.8]}, "relaxation_volume_Å3": {"PBEsol": 11.0, "r²SCAN": 12.0, "RPBE": 12.1}}, "hop": {"largest_moves_between_its_ends": "Co by (0.0, -2.5, 0.0) Å", "barrier_eV": {"PBEsol": 2.38, "r²SCAN": 2.51, "RPBE": 2.14}, "migration_dipole_eV": {"PBEsol": [8.6, 3.3, 3.8, 1.1, -1.3, 1.1], "r²SCAN": [8.9, 4.3, 4.3, 1.0, -1.2, 1.0], "RPBE": [8.3, 4.1, 4.1, 0.9, -1.1, 0.8]}, "migration_volume_Å3": {"PBEsol": 4.3, "r²SCAN": 4.7, "RPBE": 5.1}, "slopes_of_the_barrier": {"meV_per_%_of_biaxial_strain": {"(0 0 1)": {"PBEsol": -72, "r²SCAN": -80, "RPBE": -73}, "(0 1 0)": {"PBEsol": -84, "r²SCAN": -81, "RPBE": -72}, "(1 0 0)": {"PBEsol": 33, "r²SCAN": 22, "RPBE": 22}}, "meV_per_%_of_strain_under_uniaxial_stress": {"[1 0 0]": {"PBEsol": -59, "r²SCAN": -57, "RPBE": -52}, "[0 1 0]": {"PBEsol": 14, "r²SCAN": 7, "RPBE": 7}, "[0 0 1]": {"PBEsol": 7, "r²SCAN": 7, "RPBE": 7}}}, "classical_rates_with_an_assumed_prefactor_of_1e13_per_s": {"at_400_°C": {"log10_of_hops_per_s": {"PBEsol": -4.8, "r²SCAN": -5.8, "RPBE": -3.0}, "factor_at_1_GPa_of_pressure": {"PBEsol": 0.63, "r²SCAN": 0.6, "RPBE": 0.57}, "range_of_the_methods_in_decades": 2.8}}}, "agreement_of_the_methods": "Each of the defect's volumes and slopes has 3 methods. Of the 8 that aren't close to zero, they agree on every sign, and their range is a median 13% of the largest size.", "series_in_PBEsol": {"hydrostatic_pressure": {"volume_change_%": [-1.5, 0.0, 1.5], "pressure_GPa": [3.02, 0.0, -2.81], "lowest_form": {"mean_distance_from_Au_to_its_8_nearest_Si_Å": [2.487, 2.501, 2.515], "mean_distance_from_an_empty_site_of_Co_to_its_neighbours_Å": [2.213, 2.232, 2.253]}, "saddle": {"mean_distance_from_Au_to_its_8_nearest_Si_Å": [2.505, 2.519, 2.533], "mean_distance_from_an_empty_site_of_Co_to_its_neighbours_less_any_that_has_left_its_site_Å": [2.287, 2.303, 2.319]}, "barrier_eV": [2.459, 2.381, 2.302]}, "biaxial_strain_on_(0 0 1)_unless_another_is_named": {"strain_%": [-2.0, -1.0, 0.0, 1.0, 2.0], "stress_GPa": [-4.57, -2.27, 0.0, 2.28, 4.63], "volume_change_per_unit_strain": 0.78, "lowest_form": {"plane": ["(0 1 0)", "(0 1 0)", null, "(0 0 1)", "(0 0 1)"], "mean_distance_from_Au_to_its_8_nearest_Si_Å": [2.493, 2.496, 2.501, 2.512, 2.524], "mean_distance_from_an_empty_site_of_Co_to_its_neighbours_Å": [2.206, 2.218, 2.232, 2.233, 2.237]}, "saddle": {"plane": ["(1 0 0)", "(1 0 0)", null, "(0 1 0)", "(0 1 0)"], "mean_distance_from_Au_to_its_8_nearest_Si_Å": [2.508, 2.513, 2.519, 2.523, 2.528], "mean_distance_from_an_empty_site_of_Co_to_its_neighbours_less_any_that_has_left_its_site_Å": [2.288, 2.295, 2.303, 2.314, 2.327]}, "barrier_eV": [2.405, 2.38, 2.381, 2.351, 2.348]}, "uniaxial_stress_along_[1 0 0]_unless_another_is_named": {"strain_%": [-1.0, 0.0, 1.0], "stress_GPa": [-1.47, 0.0, 1.36], "volume_change_per_unit_strain": 0.24, "lowest_form": {"direction": ["[0 0 1]", null, "[1 0 0]"], "mean_distance_from_Au_to_its_8_nearest_Si_Å": [2.501, 2.501, 2.504], "mean_distance_from_an_empty_site_of_Co_to_its_neighbours_Å": [2.223, 2.232, 2.232]}, "saddle": {"direction": ["[0 1 0]", null, "[1 0 0]"], "mean_distance_from_Au_to_its_8_nearest_Si_Å": [2.515, 2.519, 2.522], "mean_distance_from_an_empty_site_of_Co_to_its_neighbours_less_any_that_has_left_its_site_Å": [2.301, 2.303, 2.306]}, "barrier_eV": [2.397, 2.381, 2.339]}}, "run_times": ["PBEsol relaxation and search for lower states of the perfect supercell, in the DFT code (96 atoms): 67 s on 16 vCPUs (AMD EPYC).", "PBEsol relaxation and search for lower states, in the DFT code (95 atoms): 245 s on 16 vCPUs (AMD EPYC).", "PBEsol relaxations and searches for lower states under strain of the perfect supercell, in the DFT code, 7 runs (96 atoms): 113 to 405 s each on 16 vCPUs (AMD EPYC).", "PBEsol relaxations and searches for lower states under strain, in the DFT code, 3 runs (95 atoms): 742 to 1,658 s each on 16 vCPUs (Intel Xeon).", "PBEsol saddle search, in the DFT code (95 atoms): 343 s on 16 vCPUs (Intel Xeon).", "PBEsol saddle search and search for lower states, in the DFT code, in which at least one calculation stopped for want of memory (95 atoms): 990 s on 16 vCPUs (Intel Xeon).", "PBEsol saddle search and search for lower states, in the DFT code (95 atoms): 433 s on 32 vCPUs (Intel Xeon).", "PBEsol saddle searches and searches for lower states under strain, in the DFT code, in which at least one calculation stopped for want of memory, 3 runs (95 atoms): 511 to 630 s each on 16 vCPUs (AMD EPYC, Intel Xeon).", "PBEsol saddle searches and searches for lower states under strain, in the DFT code, 3 runs (95 atoms): 936 to 1,937 s each on 32 vCPUs (Intel Xeon).", "r²SCAN relaxation and search for lower states of the perfect supercell, in the DFT code (96 atoms): 124 s on 16 vCPUs (AMD EPYC).", "r²SCAN relaxation and search for lower states, in the DFT code (95 atoms): 2,057 s on 16 vCPUs (Intel Xeon).", "r²SCAN saddle search and search for lower states, in the DFT code, in which at least one calculation stopped for want of memory (95 atoms): 463 s on 16 vCPUs (AMD EPYC).", "r²SCAN saddle search and search for lower states, in the DFT code (95 atoms): 1,741 s on 32 vCPUs (Intel Xeon).", "RPBE relaxation and search for lower states of the perfect supercell, in the DFT code (96 atoms): 47 s on 16 vCPUs (AMD EPYC).", "RPBE relaxation and search for lower states, in the DFT code (95 atoms): 1,107 s on 16 vCPUs (Intel Xeon).", "RPBE saddle search and search for lower states, in the DFT code, in which at least one calculation stopped for want of memory (95 atoms): 387 s on 16 vCPUs (AMD EPYC).", "RPBE saddle search and search for lower states, in the DFT code (95 atoms): 369 s on 32 vCPUs (AMD EPYC)."]}